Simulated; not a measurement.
{"formula": "Zr2Co3Ni", "space_group": "R-3m", "property": "electric field gradients and quadrupole couplings", "method": {"name": "r²SCAN", "program": "our DFT code", "known_error": "In our tests on 74 crystals, none a known magnet or with a U, 83 quadrupole couplings lay typically 10% from the measured ones, but small ones can be far off, and in four salts with nearly degenerate d orbitals Fe's Mössbauer splittings were mostly 1.6 to 3 times too large."}, "notes": ["The gradients are for atoms at rest. Vzz is the tensor's principal value of largest size. A coupling is the size of eQVzz/h, for the isotope's tabulated quadrupole moment Q (Stone, IAEA, INDC(NDS)-0833, 2021).", "The gradient at Ni is less sure than the known error says. In our repeats of gradients over 0.3 × 10²¹ V/m² that passed our other checks, our DFT code's and VASP's sizes differed by over a quarter at 17 of 48 sites of Ni and 12 of 44 of Ir, against 4% of all others.", "The gradients are those of the magnetic state, whose order, uneven filling of the orbitals or slight distortion can give a site a gradient or an asymmetry that the structure's symmetry forbids. Where it makes a site's atoms differ, the largest is given. An NQR line leaves out the hyperfine field of that order, which would split it.", "The remaining notes are on the crystal's structure and ground state.", "r²SCAN puts the magnetic metals Cr, Fe and Co too low in energy beside many of their compounds, so one that has been made can seem unstable, most of all where that element is among its competing phases.", "r²SCAN can give a metal moments that are too large, or that the real one lacks, and can choose the wrong order."], "caution": "Some of these results are doubtful; see the notes after them.", "structure": {"cell": {"a": 4.823, "c": 12.519}, "sites": [["Zr", "6c", 0, 0, 0.3804], ["Co", "9d", 0.5, 0, 0.5], ["Ni", "3a", 0, 0, 0]], "relaxed_in": "r²SCAN", "starting_structure": "a calculated one from the Alexandria database"}, "values": {"sites": {"Zr": {"Vzz_1e21_V_per_m2": -1.68, "asymmetry": 0.0, "isotope": "91Zr", "quadrupole_coupling_size_MHz": 7.14, "highest_NQR_line_MHz": 2.14}, "Co": {"Vzz_1e21_V_per_m2": 1.87, "asymmetry": 0.77, "Vzz_axis": "at 66° to its shortest bond (to Co)", "isotope": "59Co", "quadrupole_coupling_size_MHz": 19.0, "highest_NQR_line_MHz": 3.82}, "Ni": {"Vzz_1e21_V_per_m2": -4.05, "asymmetry": 0.0, "isotope": "61Ni", "quadrupole_coupling_size_MHz": 15.9, "highest_NQR_line_MHz": 7.94}}}, "ground_state": {"method": "r²SCAN", "program": "our DFT code", "energy_above_hull_meV_per_atom": 36, "magnetic_order": "ferromagnetic"}, "notes_on_the_results": {"notes": ["By Löwdin's projections, Co's d orbitals hold 7.76 electrons, and dxy + dx²−y² − (dxz + dyz)/2 − dz² is +0.01, with z along the axis of Vzz. These counts move charge from anions to cations, so they compare only between sites with like neighbours, and to about 0.03 electron. A positive imbalance makes Vzz more positive, but uneven p orbitals, which aren't counted, often outweigh it.", "At Zr and Ni, a coarser mesh of k-points may change the gradient by up to a quarter, or by 0.04 × 10²¹ V/m² where it is small."]}, "run_times": {"this_property": ["Our DFT code, r²SCAN single point with electric field gradients, 2 runs (6 atoms, spin-polarised): 30 s (13×13×13 k-mesh) and 66 s (17×17×17 k-mesh) on 16 vCPUs (AMD EPYC).", "Our DFT code, r²SCAN single point (6 atoms, 1,200 k-points, spin-polarised): 85 s on 4 vCPUs (AMD EPYC).", "Together these used 31 vCPU-minutes."]}}